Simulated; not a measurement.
{"formula": "AlTaO4", "space_group": "C2/m", "property": "Seebeck coefficient against doping and temperature", "of": {"carriers": "holes"}, "method": {"name": "Boltzmann equation at a constant relaxation time, on r²SCAN's bands with spin–orbit coupling", "program": "The DFT code and BoltzTraP2 26.3.1"}, "notes": ["BoltzTraP2 interpolated the bands from 317 k-points that symmetry leaves distinct, and misses further points near the edges by about 1 meV.", "Each mass is that of one parabolic band with as many holes and the same conductivity or Seebeck coefficient.", "The values without an axis are for grains of all orientations side by side. In so low a symmetry the axes are the conductivity's principal ones, which are found anew at each doping and temperature.", "While one sign of carrier conducts, the coefficient depends on how the relaxation time changes with energy, and not on its length. The second set of values has scattering in proportion to the density of states, which in doped crystals missed measurements by more, nearly always falling short, and sometimes had the wrong sign.", "Doping only moves the Fermi level in the static crystal's bands, which is crude at 10²¹ per cm³. Phonon drag and polarons are left out, and whether the crystal can be so doped or so heated isn't calculated.", "The remaining notes are on the crystal's structure and ground state.", "A real form can lie above another if it is made at high pressure or temperature. DFT can also misrank two forms, as r²SCAN puts rutile above anatase, and hcp Co above bcc.", "In a wide-gap oxide of Ti, V, Nb, Ta, Mo or W, the gap in r²SCAN is typically 0 to 15% below the measured edge of absorption, by our tests."], "caution": "Some of these results are doubtful; see the notes after them.", "values": {"net_doping_per_cm3": [1e+18, 1e+19, 1e+20, 1e+21], "seebeck_coefficient_microvolt_per_K": {"300 K": [712, 514, 318, 141], "600 K": [804, 606, 408, 217], "900 K": [850, 652, 454, 259]}, "seebeck_coefficient_with_scattering_by_density_of_states_microvolt_per_K": {"300 K": [638, 440, 247, 87], "600 K": [744, 546, 349, 164], "900 K": [804, 605, 408, 216]}, "seebeck_coefficient_by_axis_microvolt_per_K": {"best conducting": {"300 K": [719, 521, 326, 150], "600 K": [809, 610, 413, 220], "900 K": [851, 652, 454, 258]}, "second": {"300 K": [709, 511, 315, 132], "600 K": [792, 594, 396, 205], "900 K": [841, 643, 445, 251]}, "third": {"300 K": [698, 500, 306, 140], "600 K": [818, 620, 423, 236], "900 K": [868, 670, 472, 276]}}, "conductivity_over_relaxation_time_1e18_per_ohm_m_s": {"300 K": [0.0076, 0.076, 0.75, 6.5], "600 K": [0.0056, 0.056, 0.56, 5.2], "900 K": [0.0046, 0.046, 0.45, 4.3]}, "conductivity_over_relaxation_time_by_axis_1e18_per_ohm_m_s": {"best conducting": {"300 K": [0.0097, 0.097, 0.96, 8.7], "600 K": [0.0076, 0.076, 0.75, 7.1], "900 K": [0.0062, 0.062, 0.62, 6.0]}, "second": {"300 K": [0.0093, 0.093, 0.92, 7.9], "600 K": [0.0064, 0.064, 0.64, 5.8], "900 K": [0.005, 0.05, 0.49, 4.6]}, "third": {"300 K": [0.0038, 0.038, 0.37, 3.0], "600 K": [0.0028, 0.028, 0.28, 2.6], "900 K": [0.0025, 0.025, 0.25, 2.4]}}, "fermi_level_below_the_valence_band_top_eV": {"300 K": [-0.15, -0.09, -0.03, 0.05], "600 K": [-0.36, -0.25, -0.13, 0.0], "900 K": [-0.6, -0.42, -0.24, -0.06]}, "conductivity_mass_in_electron_masses": {"300 K": [3.7, 3.7, 3.8, 4.3], "600 K": [5.0, 5.0, 5.1, 5.4], "900 K": [6.2, 6.2, 6.2, 6.5]}, "seebeck_mass_in_electron_masses": {"300 K": [5.4, 5.4, 5.5, 5.6], "600 K": [5.5, 5.5, 5.5, 5.6], "900 K": [5.3, 5.3, 5.3, 5.2]}, "highest_power_factor_over_relaxation_time_1e10_W_per_m_K2_s": {"300 K": 13, "600 K": 24, "900 K": 29}, "doping_at_that_power_factor_per_cm3": {"300 K": 8e+20, "600 K": 1e+21, "900 K": 1e+21}, "seebeck_coefficient_at_that_power_factor_microvolt_per_K": {"300 K": 160, "600 K": 217, "900 K": 259}, "gap_of_these_bands_eV": 4.66}, "structure": {"cell": {"a": 12.131, "b": 3.779, "c": 6.457, "beta": 107.69}, "sites": [["Al", "4i", 0.2009, 0, 0.3208], ["Ta", "4i", 0.1057, 0, 0.7334], ["O", "4i", 0.0576, 0, 0.3646], ["O", "4i", 0.1413, 0, 0.026], ["O", "4i", 0.2623, 0, 0.642], ["O", "4i", 0.3585, 0, 0.2974]], "relaxed_in": "r²SCAN", "starting_structure": "a measured one from the Crystallography Open Database"}, "ground_state": {"method": "r²SCAN", "program": "dft", "energy_above_hull_meV_per_atom": 7, "magnetic_order": "none"}, "notes_on_the_results": {"notes": ["The bands have a gap of 4.66 eV, against a gap of 4.67 eV without spin–orbit coupling.", "Within 0.3 eV of their top, the valence bands have maxima at a point near k = (0.99, 0.42, −0.5) (2 valleys) and at a point near k = (0.24, 0.54, −0.2) (2 valleys, 0.16 eV lower). Here k is in the reciprocal axes of the conventional cell. Valleys with a barrier of under 15 meV between them count as one.", "The highest power factor is sought among the dopings of 10¹⁷ to 10²¹ per cm³ that give the coefficient the carriers' own sign, and leave the Fermi level within 0.5 eV of the gap. At 600 and 900 K it is still rising at one of those limits.", "The remaining notes are on the crystal's structure and ground state.", "The crystal lies 7 meV per atom above another structure of this formula, a measured one (COD 9004254) in space group Pbcn."], "on_the_method": {"known_error": "In our only tests with gaps over 1 eV in r²SCAN, on three oxides and TiCoSb, whose gaps reach 2.2 eV, it fell short of all 14 measured coefficients, typically by a third."}}, "run_times": {"this_property": ["r²SCAN+SOC single point with band energies, 2 runs (12 atoms, 72 k-points): 12 s (bands at 86 k-points) and 21 s (bands at 271 k-points) on 16 vCPUs.", "BoltzTraP2, band interpolation and Boltzmann transport (12 atoms, 11 bands, 317 irreducible k-points): 5 s on 4 vCPUs (AMD EPYC).", "BoltzTraP2, band interpolation and search for valleys (12 atoms, 11 bands, 317 irreducible k-points): 3 s on 4 vCPUs (AMD EPYC).", "Together these used 9.3 vCPU-minutes."]}}